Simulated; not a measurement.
{"formula": "BiZrNbO6", "space_group": "P-31c", "property": "relaxed structure and formation energy", "method": {"name": "r²SCAN", "program": "dft", "known_error": "On oxides and halides in our tests, it missed measured formation enthalpies by 0.07 eV per atom and volumes by 1% on average. Its competing phases and elements may have used any of our builds. Put on one zero, their energies agreed within 0.13 meV per atom in nine of ten, but about one magnetic run in fifty ended in another state."}, "notes": ["A learned potential took the relaxation's first steps, and DFT finished it. No distortion of lower symmetry was looked for, except any that an order of spins or orbitals brings, so the crystal may be unstable against one.", "The values with spin–orbit coupling rest on a further run, with no atom moved. All the others leave it out. In our tests on four compounds of Pb, formation energies lay 0.12 eV per atom below measured enthalpies on average without the coupling, and 0.03 below with it.", "The hull is built from a list of measured and predicted phases of these elements, in the same method. Most of those were relaxed by a learned potential and then loosely by DFT, which in a few left the potential's cell as it was.", "In our tests the cohesive energies of 22 transition metals missed by 0.4 eV per atom on average, and a compound carries its elements' errors in proportion.", "Without spin–orbit coupling, which lowers free atoms of Tl, Pb, Bi and Po, the cohesive energy is too high.", "Our list of phases has no other structure of this formula, so none was compared.", "With spin–orbit coupling a gap in r²SCAN is usually too narrow, so it needn't be nearer the real one than the gap without."], "structure": {"cell": {"a": 5.42, "c": 9.764}, "sites": [["Bi", "2b", 0, 0, 0], ["Zr", "2c", "1/3", "2/3", 0.25], ["Nb", "2d", "2/3", "1/3", 0.25], ["O", "12i", 0.0141, 0.3699, 0.6389]], "relaxed_in": "r²SCAN", "before_relaxation": {"source": "a calculated one from the Alexandria database", "space_group": "P-31c", "cell": {"a": 5.475, "c": 9.896}, "sites": [["Bi", "2b", 0, 0, 0], ["Zr", "2c", "1/3", "2/3", 0.25], ["Nb", "2d", "2/3", "1/3", 0.25], ["O", "12i", 0.0133, 0.3676, 0.6386]]}}, "values": {"formation_energy_eV_per_atom": -2.706, "energy_above_hull_meV_per_atom": 77, "cohesive_energy_eV_per_atom": 6.2, "band_gap_eV": 2.29, "gap_is_direct": false, "least_direct_gap_eV": 2.75, "density_g_per_cm3": 6.54, "volume_Å3_per_atom": 13.8, "magnetic_order": "none", "formation_energy_with_spin_orbit_eV_per_atom": -2.646, "band_gap_with_spin_orbit_eV": 2.0, "least_direct_gap_with_spin_orbit_eV": 2.21, "dimensions_of_bonding": 3, "is_polar": false, "nearest_neighbours_Å": {"Nb–O": 1.99, "Zr–O": 2.09, "Bi–O": 2.39}, "neighbours": {"Bi": "6 O at 2.39 Å [BiO₆ octahedron]", "Zr": "6 O at 2.09 Å [ZrO₆ octahedron, angles 78 to 96°]", "Nb": "6 O at 1.99 Å [NbO₆ octahedron, angles 83 to 93°]", "O": "1 Nb at 1.99 Å, 1 Zr at 2.09 Å (Nb–O–Zr 100°) and 1 Bi at 2.39 Å"}, "shortest_distances_of_other_pairs_Å": {"Zr–Nb": 3.13, "Bi–Zr": 3.97, "Bi–Nb": 3.97}, "lowest_mixture_of_other_formulas": [{"formula": "BiNbO4", "space_group": "Pnna", "share_of_atoms": 0.667, "formation_energy_eV_per_atom": -2.304, "structure_is_from": "the Materials Project"}, {"formula": "ZrO2", "space_group": "P2_1/c", "share_of_atoms": 0.333, "formation_energy_eV_per_atom": -3.742, "structure_is_from": "the Materials Project"}], "energy_above_that_mixture_meV_per_atom": 77}, "notes_on_the_results": {"notes": ["Through its 6 O, Bi shares corners with 6 Zr and 6 Nb. Through its 6 O, Zr shares edges with 3 Nb, and corners with 6 Bi. Through its 6 O, Nb shares edges with 3 Zr, and corners with 6 Bi.", "The formation energy is relative to rhombohedral Bi, ω-Zr (lower in r²SCAN than its usual form), bcc Nb and O₂ molecules.", "No moments survive from a start with parallel spins.", "The band gap is indirect, from Γ to M. The least direct gap lies at Γ.", "Without spin–orbit coupling, a wide gap in r²SCAN of an oxide of Bi is typically within about 10% of the measured edge of absorption."]}, "run_times": {"relaxation_and_ground_state": ["The learned potential PET-MAD, first guess at the structure, which DFT may not use (18 atoms): 17 s on 4 vCPUs (AMD EPYC).", "r²SCAN single point, 3 runs (18 atoms): from 8 s (32 k-points) to 16 s (196 k-points) on 4 vCPUs (AMD EPYC), summing to 39 s.", "r²SCAN relaxation (18 atoms, 48 k-points, 5 steps): 16 s on 4 vCPUs (AMD EPYC).", "r²SCAN single point with band energies (18 atoms, 48 k-points, bands at 52 k-points): 10 s on 16 vCPUs (AMD EPYC).", "r²SCAN single point with band energies (18 atoms, 48 k-points, bands at 9 k-points): 10 s on 4 vCPUs (AMD EPYC).", "r²SCAN+SOC single point with band energies, 2 runs (18 atoms, 32 k-points): 11 s (bands at 10 k-points) and 14 s (with a search for the band edges over many further k-points) on 16 vCPUs (AMD EPYC).", "Together these used 15 vCPU-minutes."]}}